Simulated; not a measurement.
{"material": "Pm-3m ScPd₃(100) on P2₁/c Co₂Al₉(001)", "family": "joints between two conductors", "design": {"substrate": "Co2Al9", "film": "ScPd3", "fit": 1}, "method": "One abrupt interface between two stoichiometric slabs in vacuum, at 0 K, with the film strained to the substrate. Indices are on the axes of each space group's standard setting. Each crystal was relaxed beforehand in r²SCAN+rVV10 in VASP. The learned potential PET-MAD ranked its faces and endings, and with D3 chose the arrangement, and but for magnetic metals and some other magnets set the film's thinning and inner displacements and each slab's far face, which DFT holds as they are. r²SCAN+rVV10 in our DFT code (PAW, 480 eV, dipole correction) relaxed up to 6 Å on each side of the interface, and the same atoms of each slab alone, for up to three pairs of endings. The values are those of the pair with the highest work of separation less the cost of its two cuts, which is the potential's less what the bare slabs gain in DFT.", "check_against_measurements": {"summary": "The works were compared with published values for 30 pairs. The 6 pairs of solid elements, whose values rest on estimated surface energies, were 0.27 J/m² off (root mean square), but the 24 of a metal on a carbide, nitride or boride, mostly measured as liquid drops and then raised by 28% (the median by which the solid metals' calculated surface energies exceed their liquids' measured surface tensions), were 1.3 J/m² too high on average, and their differences hardly beat predicting none (1.15 against 1.26 J/m²). The work functions of 41 faces, nearly all of elements, were 0.31 eV off, and 0.11 eV too low on average. Works between other compounds, and the distance, are unchecked. About a fifth of the library was added after this comparison: most of its magnets, ordered alloys and semimetals, every crystal of over 24 atoms, and those with Pr, Nd or a noble gas.", "properties": {"work of separation": {"bar": "missed, with an error in a change of 1.18 J/m², against a bar of 0.45 and 1.44 for predicting no change", "least_change_taken_as_resolved": "1.45 J/m²"}, "contact potential": {"bar": "missed, with an error in a change of 0.41 eV, against a bar of 0.30 and 0.82 for predicting no change", "least_change_taken_as_resolved": "0.45 eV"}}}, "warnings": ["Nothing tests how far the two crystals would react in time, or whether this interface could be grown. Other faces, endings or oxygen contents can give very different values."], "substrate": {"formula": "Co2Al9", "space_group": "P2_1/c", "lattice_lengths_A": [6.127, 6.216, 8.448], "face": "(001)", "cells_in_the_ending": 1, "outer_planes_before_relaxing": "Al, Al₃ at 0.4 Å, Al at 0.7 Å, Co at 1.8 Å", "on_the_relaxed_bare_face": "each element's outermost atom lies at a depth of 0.0 Å for Al and 1.3 Å for Co", "bare_work_function_eV": 4.15}, "film": {"formula": "ScPd3", "space_group": "Pm-3m", "lattice_lengths_A": [3.966, 3.966, 3.966], "face": "(100)", "cells_in_the_ending": 1, "outer_planes_before_relaxing": "Pd₂, ScPd at 2.0 Å", "on_the_relaxed_bare_face": "each element's outermost atom lies at a depth of 0.0 Å for Pd and 1.9 Å for Sc", "note": "The lattice lengths are the unstrained crystal's, and the bare levels the strained film's.", "bare_work_function_eV": 4.77}, "fit": "5 cells of ScPd₃(100) on 2 of Co₂Al₉(001), with [012] along [110], in 76.2 Å² and 126 atoms; the film is strained by −0.9% and −2.3% in the plane and +1.9% along its normal", "values": {"work_of_separation_J_per_m2": 5.12, "shortest_distance_across_A": 2.49, "contact_potential_eV": 0.62}, "standard_errors": {}, "definitions": {"work_of_separation_J_per_m2": "The energy to part the interface into two relaxed slabs, with the film still strained.", "shortest_distance_across_A": "The shortest distance between an atom of the substrate and one of the film.", "contact_potential_eV": "The film's work function less the substrate's, on the bare faces that join."}, "search": ["the learned potential PET-MAD, with D3's dispersion, relaxed 64 placings of 4 pairs of endings, and has a work of separation of 5.19 J/m² for this one", "Co₂Al₉ ends, before relaxing and in one cell of its face, in Al, Al₃ at 0.4 Å, Al at 0.7 Å, Co at 1.8 Å", "ScPd₃ ends, before relaxing and in one cell of its face, in Pd₂, ScPd at 2.0 Å"], "other_endings": ["in the same DFT with Co₂Al₉ ending in Co, Al₂ at 0.5 Å, Al₂ at 0.9 Å, Co at 1.4 Å, which ranks 0.83 J/m² behind: contact potential +0.37 eV and work of separation 4.29 J/m², with a bare work function of 4.40 eV for Co₂Al₉ and Pd–Al nearest across (its joined cell's furthest atom, of Al, moved 0.61 Å)", "in the same DFT with ScPd₃ ending in ScPd, Pd₂ at 2.0 Å, which ranks 1.35 J/m² behind: contact potential +0.08 eV and work of separation 3.77 J/m², with a bare work function of 4.22 eV for ScPd₃ and Pd–Al nearest across (its joined cell's furthest atom, of Al, moved 0.40 Å)"], "bonding": "shortest distance across 2.49 Å (Pd–Al, the film's atom first); contacts within 1.17 times their covalent radii and 0.7 Å of both atoms' shortest: Pd–Al 52.5 per nm² at 2.49–2.77 Å, Pd–Co 2.6 per nm² at 3.08–3.10 Å", "structure": {"cell_A": [[6.127, 6.216, 0.0], [-6.127, 6.216, 0.0], [0.0, 0.0, 35.84]], "symbols": "Co Al Al Al Al Co Al Al Al Al Al Co Al Al Al Al Co Al Al Al Al Al Co Al Al Al Al Co Al Al Al Al Al Co Al Al Al Al Co Al Al Al Al Al Co Al Al Al Al Co Al Al Al Al Al Co Al Al Al Al Co Al Al Al Al Al Sc Pd Pd Pd Sc Pd Pd Pd Sc Pd Pd Pd Sc Pd Pd Pd Sc Pd Pd Pd Sc Pd Pd Pd Sc Pd Pd Pd Sc Pd Pd Pd Sc Pd Pd Pd Sc Pd Pd Pd Sc Pd Pd Pd Sc Pd Pd Pd Sc Pd Pd Pd Sc Pd Pd Pd Sc Pd Pd Pd", "substrate_atoms": 66, "positions_from_the_learned_potential_A": [[0.54, 2.34, 6.57], [-1.22, 7.14, 6.7], [-4.22, 6.77, 6.76], [2.31, 3.7, 6.99], [-0.87, 10.26, 7.0], [3.6, 5.52, 7.78], [0.5, 2.43, 8.85], [-3.13, 7.46, 9.19], [-0.8, 6.16, 9.22], [1.66, 5.06, 9.27], [-2.1, 10.0, 9.55], [-5.14, 6.94, 10.58], [-1.11, 8.04, 11.1], [1.91, 2.89, 11.14], [3.09, 6.0, 11.45], [-0.02, 11.12, 11.46], [-2.13, 10.05, 11.99], [-5.23, 6.91, 13.05], [-2.79, 8.1, 13.32], [-0.38, 9.3, 13.39], [2.03, 4.3, 13.38], [4.49, 5.53, 13.74], [1.39, 2.39, 14.81], [-0.68, 7.53, 15.36], [-3.79, 6.47, 15.37], [-2.64, 9.55, 15.51], [0.46, 4.5, 15.54], [4.44, 5.48, 16.14], [1.36, 2.39, 17.32], [-2.27, 7.38, 17.54], [-5.99, 6.11, 17.59], [2.58, 4.94, 17.57], [-1.11, 9.87, 17.64], [0.54, 8.55, 6.57], [4.91, 7.14, 6.7], [1.91, 6.77, 6.76], [2.31, 9.91, 6.99], [-0.87, 4.05, 7.0], [-2.53, 5.52, 7.78], [0.5, 8.64, 8.85], [3.0, 7.46, 9.19], [5.33, 6.16, 9.22], [-4.47, 5.06, 9.27], [-2.1, 3.79, 9.55], [0.99, 6.94, 10.58], [-1.11, 1.82, 11.1], [1.91, 9.11, 11.14], [-3.04, 6.0, 11.45], [-0.02, 4.9, 11.46], [-2.13, 3.84, 11.99], [0.9, 6.91, 13.04], [3.34, 8.1, 13.32], [-0.38, 3.08, 13.39], [-4.1, 4.3, 13.38], [-1.64, 5.53, 13.74], [1.39, 8.61, 14.8], [-0.69, 1.32, 15.36], [2.34, 6.48, 15.36], [-2.64, 3.33, 15.51], [0.45, 10.71, 15.54], [-1.69, 5.47, 16.14], [1.36, 8.6, 17.29], [3.85, 7.38, 17.56], [0.13, 6.11, 17.61], [-3.55, 4.93, 17.59], [-1.12, 3.66, 17.64], [-2.32, 7.39, 29.27], [-3.54, 4.9, 29.25], [-4.15, 6.76, 27.3], [-1.7, 5.52, 27.3], [-2.32, 7.38, 25.25], [-3.54, 4.9, 25.28], [-4.16, 6.76, 23.26], [-1.7, 5.52, 23.26], [-2.31, 7.39, 21.29], [-3.55, 4.9, 21.25], [-4.17, 6.79, 19.16], [-1.71, 5.53, 19.22], [-5.99, 6.14, 29.27], [-1.09, 9.87, 29.25], [4.42, 5.52, 27.3], [0.75, 10.49, 27.3], [-5.99, 6.14, 25.25], [-1.09, 9.87, 25.28], [4.42, 5.52, 23.26], [0.74, 10.49, 23.26], [-5.99, 6.14, 21.29], [-1.1, 9.86, 21.24], [4.42, 5.53, 19.22], [0.77, 10.46, 19.19], [-1.09, 3.66, 29.27], [3.81, 7.38, 29.25], [-2.93, 3.03, 27.3], [-0.48, 1.79, 27.3], [-1.09, 3.65, 25.25], [3.81, 7.39, 25.28], [-2.93, 3.04, 23.26], [-0.48, 1.79, 23.26], [-1.1, 3.66, 21.29], [3.81, 7.4, 21.25], [3.16, 9.22, 19.16], [-0.45, 1.81, 19.17], [1.36, 8.63, 29.27], [0.14, 6.14, 29.25], [-0.48, 8.01, 27.3], [1.97, 6.76, 27.3], [1.36, 8.63, 25.25], [0.13, 6.14, 25.28], [-0.48, 8.01, 23.26], [1.98, 6.77, 23.26], [1.36, 8.63, 21.33], [0.14, 6.14, 21.25], [-0.45, 8.02, 19.17], [1.96, 6.79, 19.16], [2.59, 4.9, 29.27], [1.36, 2.41, 29.25], [0.75, 4.28, 27.3], [-2.93, 9.25, 27.3], [2.58, 4.9, 25.25], [1.36, 2.41, 25.28], [0.75, 4.28, 23.26], [-2.93, 9.25, 23.27], [2.59, 4.9, 21.3], [1.36, 2.41, 21.28], [0.78, 4.25, 19.19], [-2.96, 9.22, 19.16]], "relaxed_positions_A": [[0.54, 2.34, 6.57], [-1.22, 7.14, 6.7], [-4.22, 6.77, 6.76], [2.31, 3.7, 6.99], [-0.87, 10.26, 7.0], [3.6, 5.52, 7.78], [0.5, 2.43, 8.85], [-3.13, 7.46, 9.19], [-0.8, 6.16, 9.22], [1.66, 5.06, 9.27], [-2.1, 10.0, 9.55], [-5.14, 6.94, 10.58], [-1.11, 8.04, 11.1], [1.91, 2.89, 11.14], [3.09, 6.0, 11.45], [-0.02, 11.12, 11.46], [-2.13, 10.05, 11.99], [-5.22, 6.91, 13.07], [-2.79, 8.11, 13.35], [-0.38, 9.31, 13.39], [2.03, 4.3, 13.39], [4.5, 5.54, 13.76], [1.38, 2.4, 14.82], [-0.67, 7.56, 15.41], [-3.81, 6.48, 15.42], [-2.64, 9.54, 15.55], [0.44, 4.5, 15.57], [4.42, 5.48, 16.18], [1.35, 2.38, 17.35], [-2.28, 7.38, 17.58], [-6.0, 6.1, 17.62], [2.57, 4.94, 17.61], [-1.12, 9.85, 17.69], [0.54, 8.55, 6.57], [4.91, 7.14, 6.7], [1.91, 6.77, 6.76], [2.31, 9.91, 6.99], [-0.87, 4.05, 7.0], [-2.53, 5.52, 7.78], [0.5, 8.64, 8.85], [3.0, 7.46, 9.19], [5.33, 6.16, 9.22], [-4.47, 5.06, 9.27], [-2.1, 3.79, 9.55], [0.99, 6.94, 10.58], [-1.11, 1.82, 11.1], [1.91, 9.11, 11.14], [-3.04, 6.0, 11.45], [-0.02, 4.9, 11.46], [-2.13, 3.84, 11.99], [0.91, 6.91, 13.06], [3.35, 8.11, 13.34], [-0.37, 3.09, 13.38], [-4.1, 4.3, 13.39], [-1.65, 5.54, 13.77], [1.38, 8.61, 14.77], [-0.7, 1.35, 15.4], [2.34, 6.52, 15.42], [-2.68, 3.33, 15.56], [0.44, 10.67, 15.58], [-1.71, 5.48, 16.18], [1.35, 8.59, 17.29], [3.85, 7.39, 17.61], [0.14, 6.1, 17.65], [-3.57, 4.93, 17.65], [-1.12, 3.65, 17.66], [-2.32, 7.38, 29.34], [-3.55, 4.89, 29.31], [-4.16, 6.76, 27.36], [-1.71, 5.51, 27.36], [-2.32, 7.38, 25.32], [-3.55, 4.89, 25.34], [-4.16, 6.75, 23.33], [-1.71, 5.51, 23.32], [-2.32, 7.38, 21.37], [-3.55, 4.89, 21.3], [-4.18, 6.79, 19.22], [-1.71, 5.52, 19.27], [-6.0, 6.14, 29.34], [-1.09, 9.86, 29.31], [4.42, 5.51, 27.36], [0.74, 10.48, 27.36], [-6.0, 6.13, 25.32], [-1.1, 9.86, 25.34], [4.42, 5.51, 23.32], [0.74, 10.49, 23.32], [-6.0, 6.13, 21.37], [-1.1, 9.85, 21.29], [4.42, 5.52, 19.27], [0.75, 10.46, 19.25], [-1.1, 3.65, 29.34], [3.81, 7.38, 29.31], [-2.93, 3.03, 27.36], [-0.48, 1.78, 27.36], [-1.1, 3.65, 25.32], [3.81, 7.38, 25.34], [-2.93, 3.03, 23.32], [-0.48, 1.78, 23.33], [-1.1, 3.65, 21.36], [3.8, 7.39, 21.29], [3.15, 9.22, 19.24], [-0.46, 1.8, 19.23], [1.36, 8.62, 29.34], [0.13, 6.13, 29.31], [-0.48, 8.0, 27.36], [1.97, 6.75, 27.36], [1.35, 8.62, 25.32], [0.13, 6.14, 25.34], [-0.48, 8.0, 23.32], [1.97, 6.76, 23.32], [1.35, 8.62, 21.41], [0.14, 6.14, 21.3], [-0.45, 8.01, 19.24], [1.96, 6.79, 19.22], [2.58, 4.89, 29.34], [1.36, 2.4, 29.31], [0.74, 4.27, 27.36], [-2.93, 9.24, 27.36], [2.58, 4.89, 25.32], [1.35, 2.41, 25.34], [0.74, 4.27, 23.33], [-2.93, 9.24, 23.33], [2.58, 4.89, 21.37], [1.35, 2.4, 21.33], [0.77, 4.24, 19.25], [-2.96, 9.22, 19.23]], "largest_force_eV_per_A": 0.015}, "run_times": ["structure search with the learned potential PET-MAD and D3 (126 atoms): 321 s on 16 vCPUs (AMD EPYC).", "r²SCAN+rVV10 relaxation of a slab in our DFT code, 7 runs (60 to 126 atoms): 54 to 261 s each on 16 vCPUs (AMD EPYC, Intel Xeon).", "r²SCAN+rVV10 single point of a slab in our DFT code, 7 runs (60 to 126 atoms): 27 to 739 s each on 16 vCPUs (AMD EPYC, Intel Xeon)."]}